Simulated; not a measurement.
{"formula": "GdRu2", "space_group": "P6_3/mmc", "property": "formation and cohesive energy", "units": {"formation energy": "eV per atom", "cohesive energy": "eV per atom"}, "notes": ["These energies are for 0 K, without zero-point motion, and without spin–orbit coupling unless their method names it.", "The starting structure is a calculated one from the Open Quantum Materials Database, with 12 atoms in the primitive cell.", "Each ground state has the lowest of a few collinear magnetic orders, which needn't be the real crystal's.", "A method without structure_from relaxed the crystal itself. Its time sums all of its runs on this crystal, with any search of magnetic orders. A method with structure_from starts from that ground state, whose runs its time leaves out, and so does one with relaxed_again_from, which then relaxes the crystal by its own method. Runs on elements and free atoms, which many crystals share, are mostly left out too. Machines differ, so like runs' times can differ severalfold. K-points are counted before symmetry."], "calculated": {"learned potentials": [{"method": "MACE-MPA-0 (a learned potential that was trained on PBE), at its own relaxed structure and not DFT's", "program": "UPET 0.3.1; MACE 0.3.16; ASE 3.30", "values": {"formation energy": -0.274}, "vCPU_hours": 0.68, "longest_run": "The learned potentials MACE-MPA-0, PET-OMat and PET-OMATPES, relaxation in each (40 atoms): 92 s on 4 vCPUs (AMD EPYC)", "time_is_shared_with": ["PET-OMATPES", "PET-OMat"]}, {"method": "PET-OMat (a learned potential that was trained on PBE), at its own relaxed structure and not DFT's", "program": "UPET 0.3.1; MACE 0.3.16; ASE 3.30", "values": {"formation energy": -0.234}, "vCPU_hours": 0.68, "longest_run": "The learned potentials MACE-MPA-0, PET-OMat and PET-OMATPES, relaxation in each (40 atoms): 92 s on 4 vCPUs (AMD EPYC)", "time_is_shared_with": ["PET-OMATPES", "MACE-MPA-0"]}, {"method": "PET-OMATPES (a learned potential that was trained on r²SCAN), at its own relaxed structure and not DFT's", "program": "UPET 0.3.1; MACE 0.3.16; ASE 3.30", "values": {"formation energy": -0.276}, "vCPU_hours": 0.68, "longest_run": "The learned potentials MACE-MPA-0, PET-OMat and PET-OMATPES, relaxation in each (40 atoms): 92 s on 4 vCPUs (AMD EPYC)", "time_is_shared_with": ["PET-OMat", "MACE-MPA-0"]}], "the local density approximation": [{"method": "LDA", "program": "our DFT code", "notes": ["Its PAW files were made for PBE, and in tests two programs' LDA formation energies typically differed by 0.01 eV per atom, and by 0.02 in oxides."], "values": {"formation energy": -0.242}, "magnetic_order": "ferromagnetic", "vCPU_hours": 1.2, "longest_run": "Our DFT code, LDA single point (12 atoms, 600 k-points, spin-polarised): 2.5 min on 4 vCPUs (Intel Xeon)", "notes_on_the_results": {"notes": ["Its formation energy is from hcp Gd (space group P6_3/mmc, antiferromagnetic in LDA, unlike the real metal) and hcp Ru (space group P6_3/mmc)."]}}], "GGAs": [{"method": "AM05", "program": "VASP 6.6.1", "values": {"formation energy": -0.205}, "magnetic_order": "ferromagnetic", "notes_on_the_results": {"notes": ["Its formation energy is from hcp Gd (space group P6_3/mmc, antiferromagnetic in AM05, unlike the real metal) and hcp Ru (space group P6_3/mmc)."]}}, {"method": "BLYP", "program": "our DFT code", "values": {"formation energy": -0.346}, "magnetic_order": "ferromagnetic, undecided", "vCPU_hours": 1.1, "longest_run": "Our DFT code, BLYP single point (12 atoms, 486 k-points, spin-polarised): 2.9 min on 4 vCPUs (Intel Xeon)", "notes_on_the_results": {"notes": ["Its formation energy is from hcp Gd (space group P6_3/mmc, antiferromagnetic in BLYP, unlike the real metal) and hcp Ru (space group P6_3/mmc)."]}}, {"method": "PBE", "program": "VASP 6.6.1", "values": {"formation energy": -0.248}, "magnetic_order": "ferromagnetic", "notes_on_the_results": {"notes": ["Its formation energy is from hcp Gd (space group P6_3/mmc, antiferromagnetic in PBE, unlike the real metal) and hcp Ru (space group P6_3/mmc)."]}}, {"method": "PBE", "program": "our DFT code", "values": {"formation energy": -0.25}, "magnetic_order": "ferromagnetic", "vCPU_hours": 1.0, "longest_run": "Our DFT code, PBE single point (12 atoms, 600 k-points, spin-polarised): 85 s on 4 vCPUs (Intel Xeon)", "notes_on_the_results": {"notes": ["Its formation energy is from hcp Gd (space group P6_3/mmc, antiferromagnetic in PBE, unlike the real metal) and hcp Ru (space group P6_3/mmc)."]}}, {"method": "PBEsol", "program": "our DFT code", "values": {"formation energy": -0.231}, "magnetic_order": "ferromagnetic", "vCPU_hours": 1.4, "longest_run": "Our DFT code, PBEsol single point (24 atoms, 96 k-points, spin-polarised, light settings): 69 s on 16 vCPUs (AMD EPYC)", "notes_on_the_results": {"notes": ["Its formation energy is from hcp Gd (space group P6_3/mmc, antiferromagnetic in PBEsol, unlike the real metal) and hcp Ru (space group P6_3/mmc)."]}}, {"method": "PBEsol", "program": "VASP 6.6.1", "values": {"formation energy": -0.23}, "magnetic_order": "ferromagnetic", "notes_on_the_results": {"notes": ["Its formation energy is from hcp Gd (space group P6_3/mmc, antiferromagnetic in PBEsol, unlike the real metal) and hcp Ru (space group P6_3/mmc)."]}}, {"method": "revPBE", "program": "our DFT code", "values": {"formation energy": -0.246}, "magnetic_order": "ferromagnetic", "vCPU_hours": 1.1, "longest_run": "Our DFT code, revPBE single point (12 atoms, 600 k-points, spin-polarised): 68 s on 4 vCPUs (AMD EPYC)"}, {"method": "RPBE", "program": "our DFT code", "values": {"formation energy": -0.243}, "magnetic_order": "ferromagnetic", "vCPU_hours": 1.3, "longest_run": "Our DFT code, RPBE single point (12 atoms, 600 k-points, spin-polarised): 69 s on 4 vCPUs (AMD EPYC)"}], "GGAs with dispersion forces": [{"method": "BEEF-vdW", "program": "VASP 6.6.1", "values": {"formation energy": -0.263}, "magnetic_order": "ferromagnetic", "notes_on_the_results": {"notes": ["Its formation energy is from hcp Gd (space group P6_3/mmc, antiferromagnetic in BEEF-vdW, unlike the real metal) and hcp Ru (space group P6_3/mmc)."]}}, {"method": "optB86b-vdW", "program": "VASP 6.6.1", "values": {"formation energy": -0.26}, "magnetic_order": "ferromagnetic", "notes_on_the_results": {"notes": ["Its formation energy is from hcp Gd (space group P6_3/mmc, antiferromagnetic in optB86b-vdW, unlike the real metal) and hcp Ru (space group P6_3/mmc)."]}}, {"method": "optB88-vdW", "program": "VASP 6.6.1", "values": {"formation energy": -0.299}, "magnetic_order": "ferromagnetic", "notes_on_the_results": {"notes": ["Its formation energy is from hcp Gd (space group P6_3/mmc, antiferromagnetic in optB88-vdW, unlike the real metal) and hcp Ru (space group P6_3/mmc)."]}}, {"method": "PBE+D3", "program": "our DFT code", "values": {"formation energy": -0.26}, "magnetic_order": "ferromagnetic", "vCPU_hours": 1.4, "longest_run": "Our DFT code, PBE+D3 relaxation (12 atoms, 600 k-points, spin-polarised, 5 steps): 79 s on 16 vCPUs (AMD EPYC)", "notes_on_the_results": {"notes": ["Its formation energy is from hcp Gd (space group P6_3/mmc, antiferromagnetic in PBE+D3, unlike the real metal) and hcp Ru (space group P6_3/mmc)."]}}, {"method": "rev-vdW-DF2", "program": "VASP 6.6.1", "values": {"formation energy": -0.258}, "magnetic_order": "ferromagnetic", "notes_on_the_results": {"notes": ["Its formation energy is from hcp Gd (space group P6_3/mmc, antiferromagnetic in rev-vdW-DF2, unlike the real metal) and hcp Ru (space group P6_3/mmc)."]}}, {"method": "revPBE+D3", "program": "our DFT code", "values": {"formation energy": -0.257}, "magnetic_order": "ferromagnetic", "vCPU_hours": 1.4, "longest_run": "Our DFT code, revPBE+D3 single point (12 atoms, 600 k-points, spin-polarised): 3.0 min on 4 vCPUs (Intel Xeon)", "notes_on_the_results": {"notes": ["Its formation energy is from hcp Gd (space group P6_3/mmc, antiferromagnetic in revPBE+D3, unlike the real metal) and hcp Ru (space group P6_3/mmc)."]}}, {"method": "rVV10", "program": "VASP 6.6.1", "values": {"formation energy": -0.277}, "magnetic_order": "ferromagnetic", "notes_on_the_results": {"notes": ["Its formation energy is from hcp Gd (space group P6_3/mmc, antiferromagnetic in rVV10, unlike the real metal) and hcp Ru (space group P6_3/mmc)."]}}, {"method": "vdW-DF-cx", "program": "VASP 6.6.1", "values": {"formation energy": -0.245}, "magnetic_order": "ferromagnetic", "notes_on_the_results": {"notes": ["Its formation energy is from hcp Gd (space group P6_3/mmc, antiferromagnetic in vdW-DF-cx, unlike the real metal) and hcp Ru (space group P6_3/mmc)."]}}, {"method": "vdW-DF2", "program": "VASP 6.6.1", "values": {"formation energy": -0.35}, "magnetic_order": "ferromagnetic", "notes_on_the_results": {"notes": ["Its formation energy is from hcp Gd (space group P6_3/mmc, antiferromagnetic in vdW-DF2, unlike the real metal) and hcp Ru (space group P6_3/mmc)."]}}, {"method": "vdW-DF3-opt2", "program": "VASP 6.6.1", "values": {"formation energy": -0.257}, "magnetic_order": "ferromagnetic", "notes_on_the_results": {"notes": ["Its formation energy is from hcp Gd (space group P6_3/mmc, antiferromagnetic in vdW-DF3-opt2, unlike the real metal) and hcp Ru (space group P6_3/mmc)."]}}, {"method": "BEEF-vdW, with its ensemble's spread", "program": "VASP 6.6.1", "relaxed_again_from": "r²SCAN", "magnetic_order_of_its_ground_state": "ferrimagnetic", "uncertainty_of_the_calculation": {"formation energy": 0.1}, "values": {"formation energy": -0.263}}], "meta-GGAs": [{"method": "LAK", "program": "VASP 6.6.1", "values": {"formation energy": -0.298}, "magnetic_order": "ferrimagnetic"}, {"method": "r²SCAN", "program": "our DFT code", "values": {"formation energy": -0.255, "cohesive energy": 5.79}, "magnetic_order": "ferrimagnetic", "vCPU_hours": 8.1, "longest_run": "Our DFT code, r²SCAN single point (12 atoms, 196 k-points, spin-polarised, light settings): 3.8 min on 4 vCPUs (AMD EPYC)"}, {"method": "r²SCAN", "program": "VASP 6.6.1", "values": {"formation energy": -0.256, "cohesive energy": 5.79}, "magnetic_order": "ferrimagnetic"}, {"method": "r²SCAN", "program": "ABINIT 10.8.3", "values": {"formation energy": -0.249}, "magnetic_order": "ferrimagnetic"}, {"method": "r²SCAN+D3", "program": "our DFT code", "values": {"formation energy": -0.261}, "magnetic_order": "ferrimagnetic", "vCPU_hours": 6.9, "longest_run": "Our DFT code, r²SCAN+D3 single point (12 atoms, 196 k-points, spin-polarised, light settings): 4.8 min on 4 vCPUs (Intel Xeon)"}, {"method": "r²SCAN+D4", "program": "our DFT code", "values": {"formation energy": -0.252}, "magnetic_order": "ferrimagnetic", "vCPU_hours": 6.7, "longest_run": "Our DFT code, r²SCAN+D4 single point (12 atoms, 196 k-points, spin-polarised, light settings): 3.1 min on 4 vCPUs (Intel Xeon)"}, {"method": "r²SCAN+rVV10", "program": "our DFT code", "values": {"formation energy": -0.251, "cohesive energy": 6.14}, "magnetic_order": "ferrimagnetic", "vCPU_hours": 6.9, "longest_run": "Our DFT code, r²SCAN+rVV10 single point (12 atoms, 196 k-points, spin-polarised, light settings): 2.7 min on 4 vCPUs (Intel Xeon)"}], "hybrid functionals": [{"method": "B3LYP", "program": "our DFT code", "values": {"formation energy": -0.373}, "magnetic_order": "ferrimagnetic", "vCPU_hours": 15, "longest_run": "Our DFT code, B3LYP relaxation (12 atoms, 75 k-points, spin-polarised, 7 steps): 11 min on 16 vCPUs (AMD EPYC)"}, {"method": "HSE06", "program": "our DFT code", "values": {"formation energy": -0.257}, "magnetic_order": "ferrimagnetic", "vCPU_hours": 17, "longest_run": "Our DFT code, HSE06 relaxation (12 atoms, 75 k-points, spin-polarised, 5 steps): 24 min on 16 vCPUs (Intel Xeon)"}, {"method": "HSE06+D3", "program": "our DFT code", "values": {"formation energy": -0.295}, "magnetic_order": "ferrimagnetic", "vCPU_hours": 13, "longest_run": "Our DFT code, HSE06+D3 relaxation (12 atoms, 75 k-points, spin-polarised, 6 steps): 17 min on 16 vCPUs (Intel Xeon)"}, {"method": "HSEsol", "program": "our DFT code", "values": {"formation energy": -0.245}, "magnetic_order": "ferrimagnetic", "vCPU_hours": 11, "longest_run": "Our DFT code, HSEsol relaxation (12 atoms, 75 k-points, spin-polarised, 6 steps): 8.9 min on 16 vCPUs (AMD EPYC)"}, {"method": "PBE0", "program": "our DFT code", "values": {"formation energy": -0.275}, "magnetic_order": "ferrimagnetic", "vCPU_hours": 15, "longest_run": "Our DFT code, PBE0 relaxation (12 atoms, 75 k-points, spin-polarised, 6 steps): 14 min on 16 vCPUs (Intel Xeon)"}, {"method": "r²SCAN0", "program": "our DFT code", "values": {"formation energy": -0.351}, "magnetic_order": "ferrimagnetic", "vCPU_hours": 16, "longest_run": "Our DFT code, r²SCAN0 relaxation (12 atoms, 75 k-points, spin-polarised, 6 steps): 12 min on 16 vCPUs (AMD EPYC)", "notes_on_the_results": {"notes": ["Its formation energy is from hcp Gd (space group P6_3/mmc, antiferromagnetic in the lowest state that our search found in r²SCAN0, unlike the real metal) and hcp Ru (space group P6_3/mmc)."]}}, {"method": "r²SCANh", "program": "our DFT code", "values": {"formation energy": -0.273}, "magnetic_order": "ferrimagnetic", "vCPU_hours": 11, "longest_run": "Our DFT code, r²SCANh relaxation (12 atoms, 75 k-points, spin-polarised, 4 steps): 6.6 min on 16 vCPUs (AMD EPYC)"}], "the RPA": [{"method": "RPA", "program": "VASP 6.6.1", "structure_from": "r²SCAN", "magnetic_order_of_its_ground_state": "ferrimagnetic", "uncertainty_of_the_calculation": {"formation energy": 0.07}, "notes": ["In our two tests on magnetic alloys the RPA was no surer than r²SCAN.", "The RPA's orbitals, r²SCAN's and not PBEsol's, were chosen here partly because they matched measured energies and volumes slightly better, in tests that may have included this crystal."], "values": {"formation energy": -0.21}}]}, "without_a_value": [{"methods": ["SCAN in VASP"], "why": "Our set-up doesn't run it."}, {"methods": ["revTPSS in VASP"], "why": "Our set-up doesn't run it."}, {"methods": ["MS2 in VASP"], "why": "Our set-up doesn't run it."}, {"methods": ["r²SCAN-L in VASP"], "why": "Our set-up doesn't run it."}, {"methods": ["OFR2 in VASP"], "why": "Our set-up doesn't run it."}, {"methods": ["AFQMC on cohesion, on r²SCAN in our DFT code"], "why": "Our set-up doesn't run it: AFQMC isn't set up for Gd, for want of an atomic dataset with which its Hartree–Fock and RPA parts are known to be sound."}, {"methods": ["diffusion Monte Carlo on cohesion, on r²SCAN in our DFT code"], "why": "Our set-up doesn't run it: This tool has no energy for a free atom of Gd."}]}